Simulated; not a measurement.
{"formula": "MnFe", "space_group": "Pmmn", "property": "plasma frequency and Fermi velocity", "method": {"name": "r²SCAN", "program": "The DFT code and BoltzTraP2 26.3.1", "known_error": "In our tests on 28 metals, its plasma frequencies missed the measured ones by 13% in the median and were mostly too high, most of all in the magnets Fe and FeSn, at 1.7 and 2.6 times the measured."}, "notes": ["BoltzTraP2 interpolated the bands from 351 irreducible k-points. The sums over the Fermi surface are at 300 K, without spin–orbit coupling. The plasma frequency is Drude's, unscreened. All electrons are taken to have one mean free path λ, which isn't calculated. Correlations that make electrons heavier are left out.", "These are the figures of the magnetic order that is given, and can change much with that order.", "The remaining notes are on the crystal's structure and ground state.", "r²SCAN puts the magnetic metals Cr, Fe and Co too low in energy beside many of their compounds, so one that has been made can seem unstable, most of all where that element is among its competing phases.", "r²SCAN can give a metal moments that are too large, or that the real one lacks, and can choose the wrong order.", "r²SCAN's large moments on Mn made several metals' volumes over 5% too large in our tests."], "caution": "The crystal's structure or ground state is in some doubt; see the notes after the results.", "values": {"plasma_frequency_eV": 3.7, "rms_fermi_velocity_1e5_m_per_s": 4.03, "resistivity_times_mean_free_path_1e-16_ohm_m2": 15.0, "lowest_plasma_frequency_eV": 1.74, "highest_plasma_frequency_eV": 4.79, "resistivity_times_mean_free_path_along_best_axis_1e-16_ohm_m2": 8.43, "resistivity_times_mean_free_path_along_worst_axis_1e-16_ohm_m2": 66.0}, "structure": {"origin_choice": 2, "cell": {"a": 3.023, "b": 3.972, "c": 4.188}, "sites": [["Mn", "2a", 0.25, 0.25, 0.02], ["Fe", "2b", 0.25, 0.75, 0.4942]], "relaxed_in": "r²SCAN", "starting_structure": "a calculated one from the Alexandria database"}, "ground_state": {"method": "r²SCAN", "program": "dft", "energy_above_hull_meV_per_atom": 48, "magnetic_order": "antiferromagnetic"}, "notes_on_the_results": {"notes": ["The plasma frequency is 4.79 eV along a, 3.88 along b and 1.74 along c, with a root mean square of 3.70. On their own k-mesh, these sums have 0.41 states per eV and atom at the Fermi level.", "The resistivity times λ is 8.43 × 10⁻¹⁶ Ω m² along a, 15.0 along b and 66.0 along c, with a harmonic mean of 15.0.", "The remaining notes are on the crystal's structure and ground state.", "The crystal's relaxation moved far from the starting structure."]}, "run_times": {"this_property": ["r²SCAN single point with band energies, 3 runs (8 atoms, 2,250 k-points, spin-polarised): from 19 s (bands at 138 k-points) to 30 s (bands at 351 k-points) on 16 vCPUs (AMD EPYC), summing to 78 s.", "BoltzTraP2, band interpolation and Boltzmann transport, 2 runs (8 atoms, 12 bands): 5 s (138 irreducible k-points) and 7 s (351 irreducible k-points) on 4 vCPUs (AMD EPYC).", "Together these used 22 vCPU-minutes."]}}